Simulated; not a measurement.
{"formula": "LaMgPt", "space_group": "Pnma", "property": "plasma frequency and Fermi velocity", "method": {"name": "r²SCAN", "program": "The DFT code and BoltzTraP2 26.3.1", "known_error": "In our tests on 28 metals, its plasma frequencies missed the measured ones by 13% in the median and were mostly too high, most of all in the magnets Fe and FeSn, at 1.7 and 2.6 times the measured."}, "notes": ["BoltzTraP2 interpolated the bands from 882 irreducible k-points. The sums over the Fermi surface are at 300 K, without spin–orbit coupling. The plasma frequency is Drude's, unscreened. All electrons are taken to have one mean free path λ, which isn't calculated. Correlations that make electrons heavier are left out."], "structure": {"cell": {"a": 7.381, "b": 4.34, "c": 8.763}, "sites": [["La", "4c", 0.0421, 0.25, 0.1811], ["Mg", "4c", 0.13, 0.25, 0.5587], ["Pt", "4c", 0.2543, 0.25, 0.8791]], "relaxed_in": "r²SCAN", "starting_structure": "a calculated one from the Alexandria database"}, "values": {"plasma_frequency_eV": 3.28, "rms_fermi_velocity_1e5_m_per_s": 3.92, "resistivity_times_mean_free_path_1e-16_ohm_m2": 19.3, "lowest_plasma_frequency_eV": 2.51, "highest_plasma_frequency_eV": 3.88, "resistivity_times_mean_free_path_along_best_axis_1e-16_ohm_m2": 13.5, "resistivity_times_mean_free_path_along_worst_axis_1e-16_ohm_m2": 30.7}, "ground_state": {"method": "r²SCAN", "program": "dft", "energy_above_hull_meV_per_atom": 0, "magnetic_order": "none"}, "notes_on_the_results": {"notes": ["The plasma frequency is 3.88 eV along b, 3.30 along a and 2.51 along c, with a root mean square of 3.28. On their own k-mesh, these sums have 0.63 states per eV and atom at the Fermi level.", "The resistivity times λ is 13.5 × 10⁻¹⁶ Ω m² along b, 20.3 along a and 30.7 along c, with a harmonic mean of 19.3."]}, "run_times": {"this_property": ["r²SCAN single point with band energies, 7 runs (12 atoms, 168 k-points): from 11 s (bands at 140 k-points) to 43 s (bands at 882 k-points) on 16 vCPUs, summing to 2.7 min.", "BoltzTraP2, band interpolation and Boltzmann transport, 4 runs (12 atoms): from 3 s (8 bands, 60 irreducible k-points) to 7 s (10 bands, 882 irreducible k-points) on 4 vCPUs (Intel Xeon), summing to 18 s.", "Together these used 45 vCPU-minutes."]}}